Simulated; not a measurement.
{"formula": "Zr2FeCu", "space_group": "Fm-3m", "property": "Bader charges", "method": {"name": "r²SCAN, with Bader's analysis of the density", "program": "our DFT code", "known_error": "In our tests on over 100 crystals, our DFT code's and VASP's mean charges of an element differed by 0.01 e in the median, and by about 0.3 e at most, in perchlorates, where our DFT code's match a calculation with all the electrons."}, "notes": ["A Bader charge is not an oxidation state: in a salt it's usually smaller, and in an alloy it also counts how the atoms share the space.", "Our own script averages the atoms' charges, and gives any maximum of the density on a bond between two like atoms of a non-metal or metalloid to those atoms.", "Electrons between the atoms, as in an electride, count as an atom's unless the density has a maximum there.", "The remaining notes are on the crystal's structure and ground state.", "r²SCAN puts the magnetic metals Cr, Fe and Co too low in energy beside many of their compounds, so one that has been made can seem unstable, most of all where that element is among its competing phases.", "r²SCAN can give a metal moments that are too large, or that the real one lacks, and can choose the wrong order."], "values": {"mean_charges_e": {"Zr": 1.26, "Fe": -1.36, "Cu": -1.16}, "mean_basin_volumes_Å3": {"Zr": 15.2, "Fe": 19.6, "Cu": 17.9}}, "structure": {"cell": {"a": 6.472}, "sites": [["Zr", "8c", 0.25, 0.25, 0.25], ["Fe", "4a", 0, 0, 0], ["Cu", "4b", 0.5, 0.5, 0.5]], "relaxed_in": "r²SCAN", "starting_structure": "a calculated one from the Alexandria database"}, "ground_state": {"method": "r²SCAN", "program": "our DFT code", "energy_above_hull_meV_per_atom": 89, "magnetic_order": "ferrimagnetic"}, "run_times": {"this_property": ["Our DFT code, r²SCAN single point with Bader charges (4 atoms, 15×15×15 k-mesh, spin-polarised): 79 s on 4 vCPUs (Intel Xeon)."]}}